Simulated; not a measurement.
{"formula": "ZnP2S6", "space_group": "C2/c", "property": "lattice thermal conductivity", "of": {"temperature_K": 300}, "method": {"name": "the phonons' Boltzmann equation with three-phonon, four-phonon and isotope scattering, and wave-like tunnelling between branches, on forces from r²SCAN", "program": "The DFT code, phono3py 4.13 and FourPhonon 1.3, with our own scripts for the force constants", "known_error": "In our test of r²SCAN near 300 K on 44 crystals that are bonded in three dimensions, it lay typically 13% above single crystals' measured values and 50% above polycrystals', and one in ten was off by a factor of 2."}, "notes": ["The crystal is taken as perfectly ordered, and any mixing of its elements on one kind of site, as in a solid solution, would usually lower the conductivity, and greatly if their masses differ widely.", "The conductivity is a mean over directions, for the perfect lattice as it is at 0 K, whether or not that survives to this temperature.", "The force constants were fitted to the forces in 78 randomly displaced supercells, with Born charges found by perturbation theory with r²SCAN.", "The strongest bonds set the cubic forces' share, which says little of a loosely held atom.", "The carriers' medians are weighted by the heat that each mode carries, and that of the free path needn't be the product of the other two. These medians follow whichever modes still carry the heat, so more scattering can raise them.", "Branches are counted from the lowest at each wavevector.", "The phonons' mesh has 450 wavevectors, and a listed mode's share of the heat is that of all its equivalent wavevectors together. The modes nearest Γ also stand for the longer waves that the mesh misses, so their shares, and those of the lowest frequencies, depend on the mesh.", "Tunnelling between branches is in the conductivity, and is left out of the shares of the heat and of the medians.", "An element's sites are numbered in the order in which the structure lists them.", "Wavevectors q are in the reciprocal axes of the conventional cell.", "The remaining notes are on the crystal's structure and ground state.", "The gap in r²SCAN is typically 20 to 30% too narrow, by our tests."], "values": {"conductivity_W_per_m_K": 2.7, "conductivity_by_axis_W_per_m_K": {"a": 2.8, "b": 2.3, "c": 2.9}, "isotopically_pure_conductivity_W_per_m_K": 2.7, "conductivity_in_100_nm_grains_W_per_m_K": 1.7, "conductivity_by_axis_within_one_100_nm_grain_W_per_m_K": {"a": 1.7, "b": 1.6, "c": 2.0}, "frequency_below_which_heat_is_carried_in_100_nm_grains_cm-1": {"50%": 48, "90%": 195}, "percent_of_heat_by_the_lowest_three_branches_in_100_nm_grains": 71, "lattice_thermal_diffusivity_mm2_per_s": 1.7, "isochoric_heat_capacity_MJ_per_m3_K": 1.59, "heat_carriers": {"median_free_path_nm": 49, "median_speed_km_per_s": 2.5, "median_lifetime_ps": 18, "percent_of_heat_capacity_that_carries_half_the_heat": 0.6}, "frequency_below_which_heat_is_carried_cm-1": {"50%": 39, "90%": 121}, "percent_of_heat_by_frequency_cm-1": {"0 to 50": 69, "50 to 100": 18, "100 to 150": 6, "150 to 200": 1, "200 to 250": 1, "250 to 300": 0, "300 to 350": 0, "350 to 400": 0, "over 400": 5}, "percent_of_heat_by_branch": {"1": 33, "2": 25, "3": 23, "4": 2, "5": 1, "6": 1, "7 to 54": 16}, "modes_that_carry_the_most_heat": [{"branch": 3, "at": "q = (1/5, 0, 0)", "equivalent_wavevectors": 2, "frequency_cm-1": 30, "speed_km_per_s": 4.8, "lifetime_ps": 41, "percent_of_heat": 3.1}, {"branch": 1, "at": "q = (1/5, 0, −1/9)", "equivalent_wavevectors": 2, "frequency_cm-1": 19, "speed_km_per_s": 3.2, "lifetime_ps": 72, "percent_of_heat": 2.8}, {"branch": 3, "at": "q = (0, 1/5, 0)", "equivalent_wavevectors": 2, "frequency_cm-1": 21, "speed_km_per_s": 3.9, "lifetime_ps": 56, "percent_of_heat": 2.5}, {"branch": 1, "at": "q = (0, 0, 1/9)", "equivalent_wavevectors": 2, "frequency_cm-1": 21, "speed_km_per_s": 3.2, "lifetime_ps": 65, "percent_of_heat": 2.4}, {"branch": 3, "at": "q = (0, 0, 1/9)", "equivalent_wavevectors": 2, "frequency_cm-1": 30, "speed_km_per_s": 3.9, "lifetime_ps": 40, "percent_of_heat": 2.2}, {"branch": 3, "at": "q = (1/5, 0, −1/9)", "equivalent_wavevectors": 2, "frequency_cm-1": 29, "speed_km_per_s": 3.9, "lifetime_ps": 40, "percent_of_heat": 2.2}, {"branch": 3, "at": "q = (1/5, 1/5, 0)", "equivalent_wavevectors": 4, "frequency_cm-1": 39, "speed_km_per_s": 4.3, "lifetime_ps": 20, "percent_of_heat": 2.1}, {"branch": 1, "at": "q = (1/5, 1/5, 0)", "equivalent_wavevectors": 4, "frequency_cm-1": 19, "speed_km_per_s": 2.6, "lifetime_ps": 52, "percent_of_heat": 1.9}], "heat_capacity_weighted_anharmonic_linewidth_percent_of_frequency": 2.3, "cubic_forces_at_classical_thermal_displacements_percent_of_harmonic": 17, "four_phonon_percent_of_heat_carrying_phonons_scattering": 12, "tunnelling_percent_of_conductivity": 6}, "structure": {"cell": {"a": 12.508, "b": 12.54, "c": 5.671, "beta": 116.63}, "sites": [["Zn", "4e", 0, 0.2132, 0.25], ["P", "8f", 0.219, 0.4152, 0.3005], ["S", "8f", 0.1067, 0.0864, 0.5923], ["S", "8f", 0.1299, 0.2854, 0.1034], ["S", "8f", 0.1515, 0.44, 0.5793]], "relaxed_in": "r²SCAN", "starting_structure": "a calculated one from the Alexandria database"}, "ground_state": {"method": "r²SCAN", "program": "dft", "energy_above_hull_meV_per_atom": 45, "magnetic_order": "none"}, "notes_on_the_results": {"notes": ["The conductivity would be 15% higher without four-phonon scattering, and unchanged in the relaxation-time approximation.", "Our own correction for the longest sound waves, which phono3py's mesh samples poorly, gives 15% of the conductivity.", "The grains' walls are taken to scatter every phonon. The conductivity in grains includes 0.16 W/(m K) of tunnelling, which was calculated again with the walls' scattering added to the modes' widths. The values by axis within one grain include tunnelling.", "Tunnelling isn't calculated again for the mean values without four-phonon scattering and with one isotope of each element, but is held at 0.16 W/(m K).", "By the fitted force constants, the lowest optical mode at Γ is 66 cm⁻¹, with 63% of its kinetic energy on Zn and 31% on S (17% on S1); and the lowest mode of the waves that double the cell, at q = (1/2, 1/2, 0), is 42 cm⁻¹, with 58% of its kinetic energy on S (23% on S3 and 23% on S2), 26% on Zn and 17% on P. A mode can be low because its atoms are heavy, so these shares needn't show which atom is held most loosely.", "A separate calculation of its harmonic spectrum, by frozen waves, found no imaginary mode at its own wavevectors."]}, "run_times": {"this_property": ["Drawing of randomly displaced supercells: 1 s on 4 vCPUs (AMD EPYC).", "r²SCAN single point, 82 runs: from 5 s (54 atoms, 4 k-points) to 17 s (90 atoms, 9 k-points) on 16 vCPUs, summing to 14 min.", "r²SCAN DFPT permittivity and Born charges with their ground state (18 atoms, 45 k-points, further k-points of its own for the field's response): 20 s on 16 vCPUs (AMD EPYC).", "phono3py and FourPhonon, phonon Boltzmann transport with three-phonon scattering and randomly sampled four-phonon processes, after a fit of force constants to given forces (18 atoms, 450 three-phonon q-points): 5.2 min on 16 vCPUs (AMD EPYC).", "Together these used 5.3 vCPU-hours."]}}